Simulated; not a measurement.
{"formula": "Li3Sm2DySe6", "space_group": "C2/m", "property": "effective masses", "method": {"name": "r²SCAN without spin–orbit coupling or phonons, as the bare bands' conductivity masses, averaged over each edge's carriers at 300 K", "program": "Our DFT code and BoltzTraP2 26.3.1", "known_error": "We have no test with 4f electrons in the core, and in our tests against HSE06 with spin–orbit coupling, r²SCAN's mean masses were 8% off for the electrons of 12 semiconductors and 13% off for the holes of nine, which were mostly too light."}, "notes": ["A carrier's mass is the harmonic mean over directions.", "The distance to the next band is the least at one k-point, among the states within 0.1 eV of the edge.", "Real 4f levels, which are left out, can lie within the gap, and then take the place of a band edge.", "Coordinates of k are in the reciprocal axes of the conventional cell.", "The remaining notes are on the crystal's structure and ground state.", "Sm and Dy are calculated as trivalent, with their 4f electrons held in the core, so those moments and levels are left out. Their PAW files are pslibrary's, regenerated with an added f projector that was set by agreement with VASP.", "Sm's empty 4f level may really lie below the conduction band, and narrow the gap.", "The gap in r²SCAN is typically 20 to 30% too narrow, by our tests."], "structure": {"cell": {"a": 7.125, "b": 12.343, "c": 6.926, "beta": 110.03}, "sites": [["Li", "2a", 0, 0, 0], ["Li", "4g", 0, 0.3355, 0], ["Sm", "4h", 0, 0.1669, 0.5], ["Dy", "2d", 0, 0.5, 0.5], ["Se", "4i", 0.2563, 0, 0.7532], ["Se", "8j", 0.2487, 0.336, 0.7543]], "relaxed_in": "r²SCAN", "starting_structure": "a calculated one from the Alexandria database"}, "values": {"electron_mass_mₑ": 0.44, "electron_masses_by_direction_mₑ": {"along b": 0.41, "along a": 0.41, "normal to the ab plane": 0.52}, "electron_density_of_states_mass_mₑ": 1.1, "effective_density_of_conduction_states_at_300_K_per_cm3": 3e+19, "conduction_bottom_at": "zone-boundary point k = (0, 1, 0)", "distance_to_the_next_conduction_band_eV": 0.54, "hole_mass_mₑ": 0.76, "hole_masses_by_direction_mₑ": {"normal to the ab plane": 0.34, "along b": 1.9, "along a": 1.9}, "hole_density_of_states_mass_mₑ": 1.9, "effective_density_of_valence_states_at_300_K_per_cm3": 6.4e+19, "valence_top_at": "Γ", "distance_to_the_next_valence_band_eV": 0.09}, "ground_state": {"method": "r²SCAN", "program": "our DFT code", "energy_above_hull_meV_per_atom": 1, "magnetic_order_without_4f_moments": "none"}, "run_times": {"this_property": ["Our DFT code, r²SCAN single point with band energies, 6 runs (12 atoms, 36 k-points): from 8 s (bands at 260 k-points) to 24 s (bands at 135 k-points) on 16 vCPUs, summing to 95 s.", "Our DFT code, r²SCAN single point with band energies (12 atoms, 36 k-points, bands at 1 k-point): 21 s on 4 vCPUs (Intel Xeon).", "BoltzTraP2, band interpolation and Boltzmann transport (12 atoms, 5 bands, 715 irreducible k-points): 33 s on 4 vCPUs (AMD EPYC).", "Together these used 29 vCPU-minutes."]}}